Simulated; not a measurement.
{"formula": "Sr2MgRhO6", "space_group": "I4/m", "property": "dielectric response", "method": {"name": "r²SCAN finite displacements for the vibrations and the Born charges, by forces and Berry phases, and HSE06 perturbation theory for the electronic permittivity, at 0 K, in its magnetic order", "program": "dft", "known_error": "In our tests of this method on magnetic insulators in which HSE06 gave a value, most of them with a U, the electronic permittivity was typically 5% from the measured one (12 crystals, whose mean errors reached 10%), and the static one typically 7% (15, many measured at room temperature, whose mean errors reached 21%), but no tested crystal had a moment on a 4d or 5d metal."}, "notes": ["Perturbation theory here doesn't take r²SCAN with spin, so the electronic permittivity is HSE06's, on the same structure.", "The remaining notes are on the crystal's structure and ground state.", "r²SCAN can choose the wrong magnetic order, or give one to a crystal that really has none."], "caution": "Some of these results are doubtful; see the notes after them.", "structure": {"cell": {"a": 5.534, "c": 7.922}, "sites": [["Sr", "4d", 0, 0.5, 0.25], ["Mg", "2a", 0, 0, 0], ["Rh", "2b", 0, 0, 0.5], ["O", "4e", 0, 0, 0.2576], ["O", "8h", 0.2241, 0.2914, 0]], "relaxed_in": "r²SCAN", "starting_structure": "a calculated one from the Alexandria database"}, "values": {"static_permittivity": null, "electronic_permittivity": null, "ionic_permittivity": null, "refractive_index": null, "principal_refractive_indices": null, "birefringence": null, "reflectance_below_the_gap": null, "electronic_polarisability_Å3_per_formula_unit": null, "static_permittivity_tensor": null, "electronic_permittivity_tensor": null, "born_charges_e": null, "infrared_active_frequencies_cm-1": null, "permittivity_that_each_adds": null, "other_optical_frequencies_cm-1": null, "highest_polar_longitudinal_frequency_cm-1": null}, "ground_state": {"method": "r²SCAN", "program": "dft", "energy_above_hull_meV_per_atom": 0, "magnetic_order": "antiferromagnetic"}, "notes_on_the_results": {"notes": ["The numbers that follow are only as calculated, and are too unsure to count as results. In r²SCAN the least direct gap is only 0.29 eV, under our limit of 0.3 eV, below which the response to a field may not be converged.", "Electronic permittivity ε∞, with the ions held: 6.77 in the plane of a and b and 6.52 along c, with a mean of 6.69. Well below the gap and above the vibrations, the mean gives a refractive index of 2.586, and the birefringence is 0.048, with the lower index for a field along c.", "Born charges in e, as means over directions: Sr +2.51, Mg +3.63, Rh +6.98, O1 −2.55 (principal values −3.92, −1.86 and −1.86), O2 −2.63 (principal values −4.03, −1.99 and −1.89).", "Static permittivity, with the ions free and the cell held: 23.7 in the plane of a and b and 20.7 along c, with a mean of 22.7. Of the 16.0 that the ions add to the mean permittivity, 4.96 comes from the vibration at 139 cm⁻¹ (kinetic energy 55% Sr, 22% O and 21% Rh), 4.29 from that at 322 cm⁻¹ (47% O, 43% Mg and 10% Rh) and 2.35 from that at 325 cm⁻¹ (57% Mg and 39% O). The polar vibrations' mean frequency, weighted by what each adds and taken over inverse squares, is 200 cm⁻¹.", "Optical vibrations at Γ, without the longitudinal shift, run from 45 to 744 cm⁻¹, and number 27. The lowest optical vibration's kinetic energy is 95% O, and the highest one's 100% O. With the field that a long polar wave brings, the polar vibrations reach 743 cm⁻¹ at most, so the highest frequency is still the 744 of one that isn't polar.", "A comparison in PBEsol, with a U of 3.5 eV on Rh, on the crystal relaxed again, gave no result. In PBEsol+U the crystal has no gap, so it screens a steady field completely. That relaxation, and any run in PBEsol with phonons or Berry phases, count in this record's times, but not in its values.", "The remaining notes are on the crystal's structure and ground state.", "Without a U, the gap in r²SCAN of a compound with moments on an open d shell can be several times too narrow.", "The ground state leaves out spin–orbit coupling, which is strong on Rh, and can change or remove the moments, and with them the order and any gap."]}, "run_times": {"this_property": ["r²SCAN finite-difference Γ-point phonons with their ground state (20 atoms, 150 k-points, spin-polarised): 3.7 min on 16 vCPUs (AMD EPYC).", "r²SCAN single point with Berry-phase polarisation, 14 runs (20 atoms, 245 k-points, spin-polarised): 11 to 56 s each on 16 vCPUs (AMD EPYC), summing to 7.3 min.", "HSE06 single point (20 atoms, 36 k-points, spin-polarised): 25 s on 16 vCPUs (AMD EPYC).", "HSE06 DFPT permittivity and Born charges with their ground state (20 atoms, 36 k-points, further k-points of its own for the field's response, spin-polarised): 7.0 min on 32 vCPUs (AMD EPYC).", "PBEsol+U single point, 12 runs (20 atoms, 36 k-points, spin-polarised): from 9 s (light settings) to 20 s on 4 vCPUs (AMD EPYC), summing to 2.6 min.", "PBEsol+U single point (20 atoms, 392 k-points, spin-polarised): 15 s on 16 vCPUs (AMD EPYC).", "PBEsol+U search for the lowest filling of the orbitals, 2 runs (20 atoms, 18 k-points, spin-polarised, light settings): 5 to 9 s each on 4 vCPUs (AMD EPYC).", "PBEsol+U relaxation (20 atoms, 150 k-points, spin-polarised, 5 steps): 12 s on 16 vCPUs (AMD EPYC).", "PBEsol+U single point with band energies, 2 runs (20 atoms, 392 k-points, spin-polarised): 15 s (bands at 16 k-points) and 28 s (bands at 134 k-points) on 16 vCPUs (AMD EPYC).", "Together these used 7.3 vCPU-hours."]}}